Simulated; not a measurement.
{"formula": "Tl4N2Br5", "space_group": "C2/m", "property": "orbital make-up of the electronic states", "method": {"name": "r²SCAN+rVV10, with Löwdin's projections of the states", "program": "our DFT code", "known_error": "In our tests on 61 crystals, our DFT code and VASP agreed within 0.05 eV on a centre and 1 point on a share nine times in ten, but another choice of orbitals often changes a share by 10 to 60% of itself, and typically moves a centre by 0.1 eV, or by 0.3 for an early metal's d and 0.7 for a metal's p."}, "notes": ["Our DFT code projects the states on free atoms' orbitals, made orthogonal by Löwdin's method, and our own script averages over energy, so counts and shares are approximate.", "A shell's centre is the mean energy of the middle 80% of its filled states, over all its element's atoms, and its marks are the means around their 10% and 90% points. Its count includes its share of the bonds, so a formally empty shell has one too.", "What a shell has below the lowest energy that is counted, as in the 2s bands of N, O and F, is left out, so its count can be short.", "Energies are from the Fermi level, and states are counted down to −12 eV, or −17 for Tl 6s. A shell may have gaps between its marks, so its centre is a mean and needn't be a level. Weight in a distant band can pull a mark far out, and the centre too.", "Densities of states are of both spins, and are converged to about 5%, except beside narrow peaks and in dips. Those at the Fermi level are averaged over about 0.1 eV, so beside a steep edge they take in its tail.", "The rest of the states lies in shells that aren't named, such as most elements' outer s, or in no orbital, as between the atoms.", "These states are calculated without spin–orbit coupling, which would split Br 4p and Tl 6p."], "caution": "The crystal's structure or ground state is in some doubt; see the notes after the results.", "values": {"filled_shells": {"Tl 6s": {"electrons_per_atom": 1.9, "centre_eV": -4.01, "lower_mark_eV": -5.6, "upper_mark_eV": -0.6}, "Tl 6p": {"electrons_per_atom": 0.7, "centre_eV": -2.68, "lower_mark_eV": -5.1, "upper_mark_eV": -1.4}, "N 2p": {"electrons_per_atom": 3.0, "centre_eV": -6.59, "lower_mark_eV": -8.3, "upper_mark_eV": -5.2}, "Br 4p": {"electrons_per_atom": 5.3, "centre_eV": -1.98, "lower_mark_eV": -3.9, "upper_mark_eV": -0.9}}, "states_at_the_fermi_level_per_eV_per_atom": 0.29, "mean_states_per_eV_per_atom_in_ranges_from_the_fermi_level": {"−1.5 to 0 eV": 0.59, "−0.3 to 0 eV": 0.34, "0 to 0.3 eV": 0.26, "0 to 1.5 eV": 0.06}, "shares_at_the_fermi_level_percent": {"Br 4p": 60, "Tl 6s": 35, "Tl 6p": 3, "the rest": 1}, "states_at_the_fermi_level_per_eV_per_atom_of_its_element": {"Tl 6s": 0.28, "Tl 6p": 0.022, "N 2p": 0.005, "Br 4p": 0.39}}, "structure": {"cell": {"a": 15.904, "b": 4.995, "c": 8.686, "beta": 111.37}, "sites": [["Tl", "4i", 0.1825, 0, 0.2814], ["Tl", "4i", 0.4065, 0, 0.1754], ["N", "4i", 0.0048, 0, 0.5657], ["Br", "2a", 0, 0, 0], ["Br", "4i", 0.2291, 0, 0.8284], ["Br", "4i", 0.3715, 0, 0.5581]], "relaxed_in": "r²SCAN+rVV10", "starting_structure": "a calculated one from the Alexandria database"}, "ground_state": {"method": "r²SCAN+rVV10", "program": "our DFT code", "energy_above_hull_meV_per_atom": 65, "magnetic_order": "none"}, "notes_on_the_results": {"notes": ["Within 1.5 eV of the Fermi level the density of states, per eV and atom and averaged over about 0.1 eV, is highest (1.19) at the lower end of that range. Within 1.5 eV of the Fermi level it is lowest (0.000) at the upper end of that range.", "The remaining notes are on the crystal's structure and ground state.", "The crystal's relaxation moved far from the starting structure."]}, "run_times": {"this_property": ["Our DFT code, r²SCAN+rVV10 single point with density of states (11 atoms, 320 k-points, 1,568-point k-mesh for the density of states): 33 s on 16 vCPUs (AMD EPYC)."]}}